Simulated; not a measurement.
{"formula": "C20H24Cl4N2O4Pd", "space_group": "P-1", "property": "refractive index and optical absorption", "method": {"name": "r²SCAN+rVV10 by independent particles, moved to HSE06's gap, without excitons, local fields, phonons or spin–orbit coupling", "program": "dft", "known_error": "In our tests on three crystals of molecules or rare-gas atoms the refractive index was 6 to 9% too high, partly because their relaxed cells are denser than the measured ones."}, "notes": ["If this gap lies between the filled and the empty d levels of Pd, excitations within that shell can absorb light far below it.", "The onsets rest on HSE06's gap, which is too narrow in such crystals, and leave out excitons, which lower a real edge and so take back much of that error, or reverse it. In our two tests, that gap lay 0.3 and 0.4 eV above the measured edge of absorption.", "Coordinates of k are in the reciprocal axes of the conventional cell.", "The remaining notes are on the crystal's structure and ground state.", "In a crystal of molecules, the gap in r²SCAN+rVV10 was typically 35 to 45% narrower than by G₀W₀ in our tests."], "structure": {"cell": {"a": 6.838, "b": 8.02, "c": 10.035, "alpha": 88.25, "beta": 89.46, "gamma": 92.13}, "sites": [["N", "2i", 0.3045, 0.3638, 0.6201], ["H", "2i", 0.1482, 0.3618, 0.8921], ["H", "2i", 0.148, 0.8013, 0.5142], ["H", "2i", 0.1808, 0.7203, 0.7531], ["H", "2i", 0.1607, 0.7169, 0.2735], ["H", "2i", 0.2233, 0.4992, 0.1126], ["H", "2i", 0.3225, 0.5281, 0.9145], ["H", "2i", 0.3564, 0.2491, 0.6484], ["H", "2i", 0.325, 0.2186, 0.1873], ["H", "2i", 0.3994, 0.3266, 0.8697], ["H", "2i", 0.3612, 0.0177, 0.7736], ["H", "2i", 0.4202, 0.0535, 0.3736], ["H", "2i", 0.4328, 0.916, 0.1838], ["Pd", "1a", 0, 0, 0], ["C", "2i", 0.1906, 0.6764, 0.5438], ["C", "2i", 0.2096, 0.6327, 0.6759], ["C", "2i", 0.2058, 0.5947, 0.307], ["C", "2i", 0.2258, 0.5597, 0.4443], ["C", "2i", 0.2684, 0.4723, 0.7142], ["C", "2i", 0.2879, 0.419, 0.856], ["C", "2i", 0.2408, 0.4719, 0.2179], ["C", "2i", 0.2834, 0.399, 0.4867], ["C", "2i", 0.2986, 0.313, 0.2597], ["C", "2i", 0.3209, 0.2744, 0.3941], ["O", "2i", 0.3765, 0.1282, 0.4451], ["O", "2i", 0.485, 0.0658, 0.7381], ["Cl", "2i", 0.0264, 0.0217, 0.7696], ["Cl", "2i", 0.2788, 0.845, 1.0039]], "relaxed_in": "r²SCAN+rVV10", "starting_structure": "a measured one from the Crystallography Open Database"}, "values": {"refractive_index_at_long_wavelengths": 1.86, "electronic_permittivity": 3.46, "refractive_index_at_589_nm": 1.94, "refractive_index_at_589_nm_by_polarisation": {"at 29° from a": 1.65, "at 27° from b": 1.99, "at 5° from c": 2.14}, "birefringence_at_long_wavelengths": 0.416, "birefringence_at_589_nm": 0.488, "abbe_number": 13, "onset_of_direct_absorption_at_1_per_μm_eV": 3.11, "onset_above_band_gap_eV": 0.17, "onset_of_direct_absorption_at_10_per_μm_eV": 3.47, "direct_absorption_at_589_nm_per_μm": 0, "efficiency_of_an_ideal_solar_cell_0.5_μm_thick_by_direct_absorption_percent": 3.5}, "ground_state": {"method": "r²SCAN+rVV10", "program": "dft", "energy_above_hull_meV_per_atom": 141, "magnetic_order": "none"}, "notes_on_the_results": {"notes": ["Every transition is moved up by 0.86 eV, which makes the least direct gap 2.94 eV, as in HSE06. That is also its band gap.", "The transition across r²SCAN+rVV10's least direct gap, at a point near k = (0.39, 0.07, 0.01), is forbidden or nearly so: its Kane energy 2|p|²/m is under 0.01 eV. The first transition at that point whose mean Kane energy is 1 eV or more lies 1.75 eV higher.", "Some polarisation reaches 1 per μm at 3.04 eV, and at 3.32 eV all of them do, a spread of 0.28 eV. The first polarisation lies at 23° from c and the last at 10° from a, 83° apart.", "Up to 10 eV, the mean ε₂, smoothed by 0.1 eV, has peaks of 1.7 at 3.6 eV, 6.4 at 4.8 eV, 5.6 at 5.7 eV and 1.6 at 7.1 eV.", "Sunlight (AM1.5G) offers 2.2 mA/cm² above the band gap of 2.94 eV, of which a film 500 nm thick on a mirror, with no reflection at its front, absorbs 1.4. With only the radiative loss of a perfect absorber with that gap, a film's efficiency would be 3.5%.", "The remaining notes are on the crystal's structure and ground state.", "Its volume ends 6% smaller than in the measured structure from which it began. The calculation leaves out thermal and zero-point expansion."]}, "run_times": {"this_property": ["HSE06 single point with band energies (55 atoms, 24 k-points, bands at 5 k-points): 36 s on 32 vCPUs (Intel Xeon).", "r²SCAN+rVV10 single point with independent-particle optics (55 atoms, 32 k-points, 8-point k-mesh for the optics, 230 bands, k·p interpolation between the k-points): 38 s on 16 vCPUs (AMD EPYC).", "r²SCAN+rVV10 single point with independent-particle optics (55 atoms, 32 k-points, 1 k-point for the optics, 77 empty bands): 30 s on 16 vCPUs (AMD EPYC).", "Together these used 37 vCPU-minutes."]}}